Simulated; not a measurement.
{"formula": "C18H10F12I2N2", "space_group": "P-1", "property": "orbital make-up of the electronic states", "method": {"name": "r²SCAN+rVV10, with Löwdin's projections of the states", "program": "our DFT code", "known_error": "In our tests on 61 crystals, our DFT code and VASP agreed within 0.05 eV on a centre and 1 point on a share nine times in ten, but another choice of orbitals often changes a share by 10 to 60% of itself, and typically moves a centre by 0.1 eV, or by 0.3 for an early metal's d and 0.7 for a metal's p."}, "notes": ["Our DFT code projects the states on free atoms' orbitals, made orthogonal by Löwdin's method, and our own script averages over energy, so counts and shares are approximate.", "A shell's centre is the mean energy of the middle 80% of its filled states, over all its element's atoms, and its marks are the means around their 10% and 90% points. Its count includes its share of the bonds, so a formally empty shell has one too.", "Energies are from the valence-band top, and states are counted down to −12 eV. A shell may have gaps between its marks, so its centre is a mean and needn't be a level. Weight in a distant band can pull a mark far out, and the centre too.", "The shares of the highest filled and the lowest empty state are means over any states that are degenerate with them. Those within 0.3 eV can differ, since a flatter band nearby can outweigh that state.", "The rest of the states lies in shells that aren't named, such as most elements' outer s, or in no orbital, as between the atoms.", "These states are calculated without spin–orbit coupling, which would split I 5p.", "The remaining notes are on the crystal's structure and ground state.", "In a crystal of molecules, the gap in r²SCAN+rVV10 was typically 35 to 45% narrower than by G₀W₀ in our tests."], "caution": "Some of these results are doubtful; see the notes after them.", "values": {"filled_shells": {"C 2p": {"electrons_per_atom": 2.4, "centre_eV": -5.38, "lower_mark_eV": -10.1, "upper_mark_eV": -1.0}, "H 1s": {"electrons_per_atom": 0.7, "centre_eV": -5.65, "lower_mark_eV": -9.9, "upper_mark_eV": -2.9}, "N 2p": {"electrons_per_atom": 3.6, "centre_eV": -3.62, "lower_mark_eV": -9.4, "upper_mark_eV": -0.4}, "I 5p": {"electrons_per_atom": 4.8, "centre_eV": -0.95, "lower_mark_eV": -3.9, "upper_mark_eV": -0.5}, "F 2p": {"electrons_per_atom": 5.2, "centre_eV": -6.23, "lower_mark_eV": -9.7, "upper_mark_eV": -4.1}}, "shares_within_0.3_eV_of_the_valence_band_top_percent": {"C 2p": 71, "N 2p": 15, "I 5p": 12, "F 2p": 1, "the rest": 1}, "shares_within_0.3_eV_of_the_conduction_band_bottom_percent": {"C 2p": 77, "N 2p": 19, "the rest": 3}, "shares_of_the_highest_filled_state_percent": {"C 2p": 86, "N 2p": 10, "I 5p": 2, "F 2p": 1, "the rest": 1}, "shares_of_the_lowest_empty_state_percent": {"C 2p": 77, "N 2p": 19, "the rest": 3}}, "structure": {"cell": {"a": 5.016, "b": 8.585, "c": 11.926, "alpha": 90.11, "beta": 96.96, "gamma": 90.35}, "sites": [["C", "2i", 0.0006, 0.1931, 0.2019], ["C", "2i", 0.0642, 0.2536, 0.9835], ["C", "2i", 0.1239, 0.6705, 0.9605], ["C", "2i", 0.19, 0.1093, 0.1523], ["C", "2i", 0.2274, 0.1395, 0.0398], ["C", "2i", 0.3628, 0.6734, 0.3573], ["C", "2i", 0.4122, 0.9271, 0.481], ["C", "2i", 0.4212, 0.0591, 0.9796], ["C", "2i", 0.449, 0.1949, 0.5901], ["H", "2i", -0.0271, 0.1746, 0.2897], ["H", "2i", 0.0835, 0.2825, 0.8965], ["H", "2i", 0.2542, 0.583, 0.0035], ["H", "2i", 0.3086, 0.0234, 0.2018], ["H", "2i", 0.4335, 0.1012, 0.8945], ["N", "2i", 0.1551, 0.6987, 0.8529], ["I", "2i", 0.4254, 0.4963, 0.7368], ["F", "2i", 0.1657, 0.7406, 0.2859], ["F", "2i", 0.1859, 0.978, 0.4196], ["F", "2i", 0.2479, 0.6022, 0.4397], ["F", "2i", 0.2452, 0.2586, 0.5224], ["F", "2i", 0.3471, 0.8537, 0.5736], ["F", "2i", 0.3492, 0.12, 0.676]], "relaxed_in": "r²SCAN+rVV10", "starting_structure": "a measured one from the Crystallography Open Database"}, "ground_state": {"method": "r²SCAN+rVV10", "program": "our DFT code", "energy_above_hull_meV_per_atom": 317, "magnetic_order": "none"}, "notes_on_the_results": {"notes": ["What a shell has below the lowest energy that is counted, as in the 2s bands of N, O and F, is left out, so its count can be short. That limit may run through a band here, so the marks and centres of C 2p may depend on it.", "The remaining notes are on the crystal's structure and ground state.", "Its volume ends 9% smaller than in the measured structure from which it began. The calculation leaves out thermal and zero-point expansion."]}, "run_times": {"this_property": ["Our DFT code, r²SCAN+rVV10 single point with density of states (44 atoms, 45 k-points, 385-point k-mesh for the density of states): 2.8 min on 16 vCPUs (Intel Xeon)."]}}